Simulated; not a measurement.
{"series": "A molecule parts over two of the surface's atoms (the proton's relay: none; the surface: bare GaN(10-10); the atoms to which its halves are drawn: Ga and N)", "what_changes": "the etchant", "about": "These values are gathered from the members' own records, and the series may have further members that aren't given here. A pair of members is compared in the methods that have both. The methods disagree on it if two put it in opposite orders, each by more than any stated margin, and it's otherwise too close to tell if one is within that margin. Signs are counted likewise. A percentage is null where the mean size is within the margin. Agreement between methods doesn't show that they're right.", "quantities": [{"quantity": "the largest rise on the whole way from the reactants to the products, any desorption included, in eV", "methods_and_checks": ["Plane-wave PAW DFT on slabs in VASP 6.6.1, with no zero-point terms. A learned potential proposed the structures, r²SCAN+rVV10 converged them, and any other method is a single point on those. This sort of step hasn't been checked against measurements. Where 17 saddles from the same search were set against experiments, mostly for small molecules on silicon and metals, r²SCAN+rVV10's energy from the gas was off by 0.38 eV on average (70% of their mean size), and too low in 16. These checks, and any counts of repeated searches, are from calculations in our DFT code, another code. The quickest 26 of 28 steps that were searched afresh in both codes had the same sort of outcome, though in one a search found only a part of the path. Their r²SCAN+rVV10 barriers and other energies differed by a mean 0.018 eV (under 2%), and by at most 0.05 eV but for two reaction energies (0.13 and 0.28 eV), whose searches probably found different products. The other 2 weren't compared. RPBE has no dispersion term, so can put a state that dispersion binds, as it does a large adsorbed molecule, far too high. The methods' agreement is therefore also counted without it."], "members": [{"member": "HBr", "note": "No saddle was found.", "r²SCAN+rVV10": 0.0}, {"member": "HCl", "note": "No saddle was found.", "r²SCAN+rVV10": 0.0}, {"member": "HF", "note": "No saddle was found.", "r²SCAN+rVV10": 0.0}]}, {"quantity": "the reaction energy, in eV", "methods_and_checks": ["Plane-wave PAW DFT on slabs in VASP 6.6.1, with no zero-point terms. A learned potential proposed the structures, r²SCAN+rVV10 converged them, and any other method is a single point on those. This sort of step hasn't been checked against measurements. Where 17 saddles from the same search were set against experiments, mostly for small molecules on silicon and metals, r²SCAN+rVV10's energy from the gas was off by 0.38 eV on average (70% of their mean size), and too low in 16. These checks, and any counts of repeated searches, are from calculations in our DFT code, another code. The quickest 26 of 28 steps that were searched afresh in both codes had the same sort of outcome, though in one a search found only a part of the path. Their r²SCAN+rVV10 barriers and other energies differed by a mean 0.018 eV (under 2%), and by at most 0.05 eV but for two reaction energies (0.13 and 0.28 eV), whose searches probably found different products. The other 2 weren't compared. RPBE has no dispersion term, so can put a state that dispersion binds, as it does a large adsorbed molecule, far too high. The methods' agreement is therefore also counted without it."], "members": [{"member": "HBr", "note": "Its path ends as Br (on 1 Ga) + H (on 1 N).", "r²SCAN+rVV10": -3.3, "HSE06-D3(BJ)": -3.42, "rev-vdW-DF2": -3.04, "RPBE": -2.6}, {"member": "HCl", "note": "Its path ends as Cl (on 1 Ga) + H (on 1 N).", "r²SCAN+rVV10": -3.16, "HSE06-D3(BJ)": -3.22, "rev-vdW-DF2": -2.89, "RPBE": -2.49}, {"member": "HF", "note": "Its path ends as F (on 1 Ga) + H (on 1 N).", "r²SCAN+rVV10": -2.79, "HSE06-D3(BJ)": -2.73, "rev-vdW-DF2": -2.54, "RPBE": -2.25}], "agreement": {"margin": 0.03, "all methods but RPBE": {"on_each_member's_sign": {"agree": 3, "disagree": 0}, "on_each_pair's_order": {"agree": 3, "disagree": 0}}, "all methods": {"on_each_member's_sign": {"agree": 3, "disagree": 0}, "on_each_pair's_order": {"agree": 3, "disagree": 0}}, "HSE06-D3(BJ) against r²SCAN+rVV10": {"on_each_member's_sign": {"agree": 3, "disagree": 0}, "on_each_pair's_order": {"agree": 3, "disagree": 0}, "mean_difference": -0.04, "mean_absolute_difference_as_percent_of_the_mean_size": 2.6, "mean_absolute_difference_in_changes_between_members_as_percent_of_their_mean_size": 35.3}, "rev-vdW-DF2 against r²SCAN+rVV10": {"on_each_member's_sign": {"agree": 3, "disagree": 0}, "on_each_pair's_order": {"agree": 3, "disagree": 0}, "mean_difference": 0.26, "mean_absolute_difference_as_percent_of_the_mean_size": 8.4, "mean_absolute_difference_in_changes_between_members_as_percent_of_their_mean_size": 3.9}, "RPBE against r²SCAN+rVV10": {"on_each_member's_sign": {"agree": 3, "disagree": 0}, "on_each_pair's_order": {"agree": 3, "disagree": 0}, "mean_difference": 0.637, "mean_absolute_difference_as_percent_of_the_mean_size": 20.6, "mean_absolute_difference_in_changes_between_members_as_percent_of_their_mean_size": 31.4}}}]}